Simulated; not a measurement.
{"formula": "Ba2LuAuO6", "space_group": "Fm-3m", "property": "Bader charges", "method": {"name": "r²SCAN, with Bader's analysis of the density", "program": "our DFT code", "known_error": "In our tests on over 100 crystals, our DFT code's and VASP's mean charges of an element differed by 0.01 e in the median, and by about 0.3 e at most, in perchlorates, where our DFT code's match a calculation with all the electrons."}, "notes": ["A Bader charge is not an oxidation state: in a salt it's usually smaller, and in an alloy it also counts how the atoms share the space.", "Our own script averages the atoms' charges, and gives any maximum of the density on a bond between two like atoms of a non-metal or metalloid to those atoms.", "The values leave out spin–orbit coupling.", "The remaining notes are on the crystal's structure and ground state.", "In our tests on compounds of Rh, Ir, Pd, Pt or Au with oxygen or a halogen, the gap in r²SCAN was typically 30 to 50% narrower than HSE06's, which may itself be too wide."], "values": {"mean_charges_e": {"Ba": 1.59, "Lu": 2.18, "Au": 1.73, "O": -1.18}, "mean_basin_volumes_Å3": {"Ba": 22.1, "Lu": 11.1, "Au": 11.6, "O": 12.8}}, "structure": {"cell": {"a": 8.321}, "sites": [["Ba", "8c", 0.25, 0.25, 0.25], ["Lu", "4a", 0, 0, 0], ["Au", "4b", 0.5, 0.5, 0.5], ["O", "24e", 0.2595, 0, 0]], "relaxed_in": "r²SCAN", "starting_structure": "a calculated one from the Alexandria database"}, "ground_state": {"method": "r²SCAN", "program": "our DFT code", "energy_above_hull_meV_per_atom": 0, "magnetic_order": "none"}, "run_times": {"this_property": ["Our DFT code, r²SCAN single point with Bader charges (10 atoms, 7×7×7 k-mesh): 11 s on 4 vCPUs (Intel Xeon)."]}}